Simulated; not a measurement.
{"formula": "Y4Fe4Ga", "space_group": "C2/m", "property": "electric field gradients and quadrupole couplings", "method": {"name": "r²SCAN", "program": "dft", "known_error": "In our tests on 74 crystals, none a known magnet or with a U, 83 quadrupole couplings lay typically 10% from the measured ones, but small ones can be far off, and in four salts with nearly degenerate d orbitals Fe's Mössbauer splittings were mostly 1.6 to 3 times too large."}, "notes": ["The gradients are for atoms at rest. Vzz is the tensor's principal value of largest size. A coupling is the size of eQVzz/h, for the isotope's tabulated quadrupole moment Q (Stone, IAEA, INDC(NDS)-0833, 2021). A site's number counts its element's sites in the structure's order.", "The gradients are those of the magnetic state, whose order, uneven filling of the orbitals or slight distortion can give a site a gradient or an asymmetry that the structure's symmetry forbids. Where it makes a site's atoms differ, the largest is given. An NQR line leaves out the hyperfine field of that order, which would split it.", "The remaining notes are on the crystal's structure and ground state.", "r²SCAN puts the magnetic metals Cr, Fe and Co too low in energy beside many of their compounds, so one that has been made can seem unstable, most of all where that element is among its competing phases.", "r²SCAN can give a metal moments that are too large, or that the real one lacks, and can choose the wrong order."], "caution": "Some of these results are doubtful; see the notes after them.", "structure": {"cell": {"a": 10.58, "b": 4.304, "c": 8.607, "beta": 107.63}, "sites": [["Y", "4i", 0.1059, 0, 0.3805], ["Y", "4i", 0.2316, 0, 0.8362], ["Fe", "4i", 0.4059, 0, 0.3845], ["Fe", "4i", 0.4677, 0, 0.1401], ["Ga", "2a", 0, 0, 0]], "relaxed_in": "r²SCAN", "starting_structure": "a guess, made by putting other elements into another crystal's structure, and relaxing or resizing it with learned potentials"}, "values": {"sites": {"Y1": {"Vzz_1e21_V_per_m2": 2.61, "asymmetry": 0.73}, "Y2": {"Vzz_1e21_V_per_m2": -3.77, "asymmetry": 0.99}, "Fe1": {"Vzz_1e21_V_per_m2": -2.39, "asymmetry": 0.39}, "Fe2": {"Vzz_1e21_V_per_m2": 4.75, "asymmetry": 0.28}, "Ga": {"Vzz_1e21_V_per_m2": 7.92, "asymmetry": 0.16, "Vzz_axis": "at 87° to its shortest bond (to Fe)", "isotope": "69Ga", "quadrupole_coupling_size_MHz": 32.8, "highest_NQR_line_MHz": 16.5}}}, "ground_state": {"method": "r²SCAN", "program": "dft", "energy_above_hull_meV_per_atom": 165, "magnetic_order": "antiferromagnetic"}, "notes_on_the_results": {"notes": ["By Löwdin's projections, Ga's p orbital along the axis of Vzz holds 0.93 electrons, and the two across it 0.98 each on average. These counts move charge from anions to cations, so they compare only between sites with like neighbours, and to about 0.03 electron. In our tests an imbalance of under 0.2 electron followed the gradient poorly.", "At Y1, Y2, Fe1 and Fe2, a coarser mesh of k-points may change the gradient by up to a quarter, or by 0.04 × 10²¹ V/m² where it is small.", "Where the asymmetry is near 1, Vzz's sign and axis say little.", "The remaining notes are on the crystal's structure and ground state.", "In its magnetic order, a distortion shifts atoms by up to 0.01 Å, which is averaged out in the structure that is given."]}, "run_times": {"this_property": ["r²SCAN single point with electric field gradients, 2 runs (18 atoms, spin-polarised): 3.2 min (270 k-points) and 6.7 min (560 k-points) on 16 vCPUs (AMD EPYC).", "r²SCAN single point (18 atoms, 288 k-points, spin-polarised): 4.1 min on 16 vCPUs (AMD EPYC).", "Together these used 3.7 vCPU-hours."]}}